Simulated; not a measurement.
{"series": "CH3N(CH3)CH2CHN(CH3)CH3* → CH3N(CH3)CHCH2* + N(CH3)2*, on the clean faces of conductors", "what_changes": "the face", "about": "These values are gathered from the members' own records, and the series may have further members that aren't given here. A pair of members is compared in the methods that have both. The methods disagree on it if two put it in opposite orders, each by more than any stated margin, and it's otherwise too close to tell if one is within that margin. Signs are counted likewise. A percentage is null where the mean size is within the margin. Agreement between methods doesn't show that they're right.", "quantities": [{"quantity": "the reaction's energy, in eV", "methods_and_checks": ["Plane-wave PAW DFT. rev-vdW-DF2 made the structures and vibrations, from starts that learned potentials proposed, and r²SCAN+rVV10, optB88-vdW and RPBE are single points on those structures. optB88-vdW is close kin to rev-vdW-DF2, so their agreement shows little, and RPBE has no dispersion, so it binds large fragments too weakly. A star marks what is adsorbed. Each fragment is alone in its cell on a clean face, where a film that grows is crowded and rough. Energies are electronic, with no zero-point energy unless they say so. Against 9 binding energies of H, O and small molecules on Ru, Rh and Ir, derived from measurements, the mean absolute error was 0.33 eV (29% of the mean size) in rev-vdW-DF2, 0.49 (43%) in r²SCAN+rVV10, 0.33 (29%) in optB88-vdW and 0.29 (25%) in RPBE. In rev-vdW-DF2, all of them were too strong. RPBE's error is mostly that of NH₃ and two alkanes, which it binds too weakly or not at all. In rev-vdW-DF2, 7 differences between them of over 0.2 eV (0.61 on average) were 25% off, and 100% had the right sign. So rev-vdW-DF2 missed our pass mark (0.2 eV and 25%, with differences under 50% off and 85% right in sign). Trends between faces are barely tested. No measured case had a halogen, a precursor or a large ligand, or was on Mo or a compound."], "members": [{"member": "NiAl(100)", "rev-vdW-DF2": -1.46, "r²SCAN+rVV10": -1.54, "optB88-vdW": -1.55, "RPBE": -1.63}, {"member": "NiSi(010)", "rev-vdW-DF2": -0.84, "r²SCAN+rVV10": -0.97, "optB88-vdW": -0.87, "RPBE": -1.02}], "agreement": {"margin": 0.05, "all methods but RPBE": {"on_each_member's_sign": {"agree": 2, "disagree": 0}, "on_each_pair's_order": {"agree": 1, "disagree": 0}}, "all methods": {"on_each_member's_sign": {"agree": 2, "disagree": 0}, "on_each_pair's_order": {"agree": 1, "disagree": 0}}, "r²SCAN+rVV10 against rev-vdW-DF2": {"on_each_member's_sign": {"agree": 2, "disagree": 0}, "on_each_pair's_order": {"agree": 1, "disagree": 0}, "mean_difference": -0.105, "mean_absolute_difference_as_percent_of_the_mean_size": 9.1, "mean_absolute_difference_in_changes_between_members_as_percent_of_their_mean_size": 8.1}, "optB88-vdW against rev-vdW-DF2": {"on_each_member's_sign": {"agree": 2, "disagree": 0}, "on_each_pair's_order": {"agree": 1, "disagree": 0}, "mean_difference": -0.06, "mean_absolute_difference_as_percent_of_the_mean_size": 5.2, "mean_absolute_difference_in_changes_between_members_as_percent_of_their_mean_size": 9.7}, "RPBE against rev-vdW-DF2": {"on_each_member's_sign": {"agree": 2, "disagree": 0}, "on_each_pair's_order": {"agree": 1, "disagree": 0}, "mean_difference": -0.175, "mean_absolute_difference_as_percent_of_the_mean_size": 15.2, "mean_absolute_difference_in_changes_between_members_as_percent_of_their_mean_size": 1.6}}}, {"quantity": "the barrier, as the rise from the reactants to the highest of them, the top and the products, in eV", "methods_and_checks": ["Plane-wave PAW DFT. rev-vdW-DF2 made the structures and vibrations, from starts that learned potentials proposed, and r²SCAN+rVV10, optB88-vdW and RPBE are single points on those structures. optB88-vdW is close kin to rev-vdW-DF2, so their agreement shows little, and RPBE has no dispersion, so it binds large fragments too weakly. A star marks what is adsorbed. Each fragment is alone in its cell on a clean face, where a film that grows is crowded and rough. Energies are electronic, with no zero-point energy unless they say so. Against 15 barriers of small molecules on Ru, Rh, Ir and NiAl, derived from measurements (three are those of functionals that match molecular beams, one of them RPBE), the mean absolute error was 0.41 eV (46% of the mean size) in rev-vdW-DF2, 0.50 (55%) in r²SCAN+rVV10, 0.35 (39%) in optB88-vdW and 0.16 (18%) in RPBE. On average rev-vdW-DF2 put the 7 from the gas 0.56 eV (77%) too low, the 5 splittings on the surface 0.29 eV (31%) too low and the 3 recombinations 0.28 eV (22%) too high. In rev-vdW-DF2, 29 differences between them of over 0.2 eV (0.87 on average) were 58% off, and 86% had the right sign. So rev-vdW-DF2 missed our pass mark (0.2 eV and 25%, with differences under 50% off and 85% right in sign). RPBE met it. Trends between faces are barely tested. No measured case had a halogen, a precursor or a large ligand, or was on Mo or a silicide."], "members": [{"member": "NiAl(100)", "rev-vdW-DF2": 0.79, "r²SCAN+rVV10": 0.86, "optB88-vdW": 0.72, "RPBE": 0.72}, {"member": "NiSi(010)", "rev-vdW-DF2": 1.33, "r²SCAN+rVV10": 1.34, "optB88-vdW": 1.26, "RPBE": 1.27}], "agreement": {"margin": 0.05, "all methods but RPBE": {"on_each_member's_sign": {"agree": 2, "disagree": 0}, "on_each_pair's_order": {"agree": 1, "disagree": 0}}, "all methods": {"on_each_member's_sign": {"agree": 2, "disagree": 0}, "on_each_pair's_order": {"agree": 1, "disagree": 0}}, "r²SCAN+rVV10 against rev-vdW-DF2": {"on_each_member's_sign": {"agree": 2, "disagree": 0}, "on_each_pair's_order": {"agree": 1, "disagree": 0}, "mean_difference": 0.04, "mean_absolute_difference_as_percent_of_the_mean_size": 3.8, "mean_absolute_difference_in_changes_between_members_as_percent_of_their_mean_size": 11.1}, "optB88-vdW against rev-vdW-DF2": {"on_each_member's_sign": {"agree": 2, "disagree": 0}, "on_each_pair's_order": {"agree": 1, "disagree": 0}, "mean_difference": -0.07, "mean_absolute_difference_as_percent_of_the_mean_size": 6.6, "mean_absolute_difference_in_changes_between_members_as_percent_of_their_mean_size": 0.0}, "RPBE against rev-vdW-DF2": {"on_each_member's_sign": {"agree": 2, "disagree": 0}, "on_each_pair's_order": {"agree": 1, "disagree": 0}, "mean_difference": -0.065, "mean_absolute_difference_as_percent_of_the_mean_size": 6.1, "mean_absolute_difference_in_changes_between_members_as_percent_of_their_mean_size": 1.9}}}]}